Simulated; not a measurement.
{"formula": "La2NiO4", "space_group": "Cmce", "property": "relaxed structure and formation energy", "method": {"name": "r²SCAN+U (U = 2.4 eV on Ni)", "program": "dft", "known_error": "On oxides and halides with a U in our tests, it missed measured formation enthalpies by 0.03 eV per atom and volumes by 1% on average. Its competing phases and elements may have used one too. Put on one zero, their energies agreed within 0.13 meV per atom in nine of ten, but about one magnetic run in fifty ended in another state."}, "notes": ["A learned potential took the relaxation's first steps, and DFT finished it. No distortion of lower symmetry was looked for, except any that an order of spins or orbitals brings, so the crystal may be unstable against one.", "The hull is built from a list of measured and predicted phases of these elements, in the same method. Most of those were relaxed by a learned potential and then loosely by DFT, which in a few left the potential's cell as it was.", "The energies of the metals with a U, and of O₂, F₂ and Cl₂, each have a shift that is fitted to measured formation enthalpies.", "A label such as O1 counts that element's sites, in the structure's order.", "The formation energy is relative to double hcp La, Ni's fitted energy and O₂'s fitted energy.", "In our tests on oxides of divalent Mn or Ni, the gap in r²SCAN with a U was mostly too narrow, by up to 1.8 eV.", "r²SCAN+U can choose the wrong magnetic order, or give one to a crystal that really has none."], "structure": {"cell": {"a": 5.475, "b": 12.444, "c": 5.609}, "sites": [["La", "8f", 0, 0.1366, 0.4874], ["Ni", "4a", 0, 0, 0], ["O", "8e", 0.25, 0.4865, 0.25], ["O", "8f", 0, 0.1778, 0.0527]], "relaxed_in": "r²SCAN+U (U = 2.4 eV on Ni)", "before_relaxation": {"source": "a measured one from the Crystallography Open Database", "space_group": "Cmce", "cell": {"a": 5.442, "b": 12.49, "c": 5.536}, "sites": [["La", "8f", 0, 0.1361, 0.4898], ["Ni", "4a", 0, 0, 0], ["O", "8e", 0.25, 0.4891, 0.25], ["O", "8f", 0, 0.1771, 0.0417]]}}, "values": {"formation_energy_eV_per_atom": -3.036, "energy_above_hull_meV_per_atom": 10, "band_gap_eV": 2.48, "gap_is_direct": false, "least_direct_gap_eV": 3.04, "density_g_per_cm3": 6.96, "volume_Å3_per_atom": 13.65, "magnetic_order": "antiferromagnetic", "kind_of_order_is_decided_in_this_method": true, "net_moment_μB_per_formula_unit": 0.0, "dimensions_of_bonding": 3, "is_polar": false, "nearest_neighbours_Å": {"Ni–O": 1.97, "La–O": 2.34}, "neighbours": {"La": "9 O (8 at 2.34 to 2.79 and 1 at 3.21 Å) and 3 Ni at 3.22 Å", "Ni": "6 O (4 at 1.97 and 2 at 2.23 Å) [NiO₆ octahedron, uneven bonds]", "O1": "2 Ni at 1.97 Å (170° apart) and 4 La (2 at 2.53 and 2 at 2.67 Å)", "O2": "1 Ni at 2.23 Å and 5 La (2 at 2.34 to 2.49, 2 at 2.79 and 1 at 3.21 Å)"}, "shortest_distances_of_other_pairs_Å": {"La–La": 3.4, "Ni–Ni": 3.92}, "lowest_mixture_of_other_formulas": [{"formula": "La2O3", "space_group": "P-3m1", "share_of_atoms": 0.714, "formation_energy_eV_per_atom": -3.771, "structure_is_from": "the Materials Project"}, {"formula": "NiO", "space_group": "Fm-3m", "share_of_atoms": 0.286, "formation_energy_eV_per_atom": -1.234, "structure_is_from": "the Materials Project"}], "energy_above_that_mixture_meV_per_atom": 10}, "measured": ["Measured at an unlisted temperature: a = 5.442 Å, b = 12.490 Å and c = 5.536 Å (Rodriguez-Carvajal et al., Journal of Physics Condensed Matter, 1991; COD 1006044). The relaxed volume is 1.6% larger. In the measured cell, the relaxed fractional coordinates put every atom within 0.07 Å of its measured place.", "The measured optical gap is 4 eV, for charge-transfer excitations, at an unstated temperature, taken here to be of the form with space group Cmce (quoted by Homes et al., arXiv:cond-mat/0207003, 2002).", "The measured magnetic order is antiferromagnetic (quoted by Sakurai and Takano, arXiv:2603.17657, 2026).", "The measured ordered moment of its Ni atoms is about 1.7 μB, by neutron diffraction (quoted by Lewandowski et al., arXiv:2607.19217, 2026).", "The measured Néel temperature is about 320 K, in a field of 1 T, by SQUID magnetometry, on a single crystal (Petsch et al., arXiv:2304.02546, 2023).", "A real order can be non-collinear, or repeat over a longer distance than any of the few arrangements that are calculated.", "An ordered moment that is measured by neutrons includes the orbital part, and in an antiferromagnet is lowered by zero-point fluctuations of the spins, while a calculated one is the spin within a sphere.", "Measured: band gap 4.0 eV (charge-transfer gap from optical and X-ray absorption spectra).", "Measured on La2NiO4 (Fmmm): density 7.02 g/cm³ (powder, 298 K, from literature cell parameters, X-ray density).", "Measured: volume 13.46 Å³/atom (diffraction).", "Measured: volume 13.44 Å³/atom (diffraction)."], "notes_on_the_results": {"notes": ["Through its 9 O, La shares faces with 5 La and 4 Ni, edges with 4 La, and corners with 8 La and 1 Ni. Through its 6 O, Ni shares faces with 8 La, and corners with 2 La and 4 Ni (Ni–O–Ni 170°).", "Another structure of this formula, a measured one (COD 1006043) in space group P4_2/ncm, is level with the crystal, and has nearly the same volume.", "The relaxed crystal is itself among the listed phases, one from the Materials Project, and the Materials Project or the COD lists a sample in its space group.", "Occupations of the d shells' natural orbitals, out of 1 for each spin, with U = 2.4 eV on Ni: Ni, majority 0.99 × 5 and minority 0.99 × 3, 0.21, 0.14.", "The band gap is indirect, from the zone-boundary point k = (0, 0, 0.5) to the zone-boundary point k = (0, 1, 0). The least direct gap lies at the zone-boundary point k = (0, 1, 0). Here k is in the reciprocal axes of the conventional cell."]}, "run_times": {"relaxation_and_ground_state": ["r²SCAN+U single point, 10 runs: from 8 s (14 atoms, 48 k-points, light settings) to 42 s (14 atoms, 200 k-points, spin-polarised) on 4 vCPUs, summing to 3.5 min.", "r²SCAN+U single point, 2 runs (28 atoms, 24 k-points, spin-polarised, light settings): 8 to 11 s each on 16 vCPUs (AMD EPYC).", "r²SCAN+U relaxation (14 atoms, 48 k-points, spin-polarised, 7 steps): 10 s on 16 vCPUs (AMD EPYC).", "r²SCAN+U relaxation (14 atoms, 48 k-points, spin-polarised, 6 steps): 23 s on 4 vCPUs (Intel Xeon 6975P-C).", "r²SCAN+U single point with band energies, 2 runs (14 atoms, 200 k-points, spin-polarised): 25 s (bands at 10 k-points) and 47 s (bands at 87 k-points) on 4 vCPUs.", "Together these used 28 vCPU-minutes."]}}